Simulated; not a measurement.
{"formula": "La2Mn2O3Se2", "space_group": "I4/mmm", "property": "surface energy and band edges", "of": {"face": "(1 0 1)", "terminations": ["half a plane of Se, with Mn at 0.40 Å beneath it as cut", "half a plane of Se, with O at 0.61 Å beneath it as cut"]}, "method": {"name": "r²SCAN on a slab", "program": "dft"}, "notes": ["The cut leaves half of one plane on each side, and a face that ends in a whole plane can have very different values.", "The cut breaks 9.9 La–Se (3.36 Å), 7.5 Mn–Se (2.80 Å), 5.0 La–O (2.39 Å) and 2.5 Mn–O (2.05 Å) bonds per nm², besides 5.0 Mn–Mn (2.91 Å) contacts, for the two new faces together.", "The slab's two sides differ, so its energy and stress are their means, and any pair of numbers is in the order of the terminations.", "The slab is bare and stoichiometric. A learned potential (PET-OMat) chose its cut.", "The remaining notes are on the crystal's structure and ground state.", "r²SCAN can choose the wrong magnetic order, or give one to a crystal that really has none."], "caution": "Some of these results are doubtful; see the notes after them.", "values": {"mean_surface_energy_J_per_m2": null, "ionisation_energy_eV": null, "electron_affinity_eV": null}, "structure": {"cell": {"a": 4.11, "c": 19.154}, "sites": [["La", "4e", 0, 0, 0.1867], ["Mn", "4c", 0, 0.5, 0], ["O", "2a", 0, 0, 0], ["O", "4d", 0, 0.5, 0.25], ["Se", "4e", 0, 0, 0.401]], "relaxed_in": "r²SCAN", "starting_structure": "a calculated one from the Materials Project", "slab": {"atoms": 90, "thickness_A": 20.1, "surface_cell": {"a": 8.22, "b": 10.01, "gamma": 101.8}}}, "ground_state": {"method": "r²SCAN", "program": "dft", "energy_above_hull_meV_per_atom": 0, "magnetic_order": "antiferromagnetic"}, "notes_on_the_results": {"notes": ["As cut, the slab has an electric field inside, from a polar cut or from charge that passes between its sides, and it wasn't relaxed. Another termination of this face needn't have one. Such a field tilts a slab's levels, and makes its energy depend on its thickness. So its figures are unreliable, and none is given as a value.", "The remaining notes are on the crystal's structure and ground state.", "Without a U, the gap in r²SCAN of a compound with moments on an open d shell can be several times too narrow."], "on_the_method": {"known_error": "None applies, since it gives no value."}}, "run_times": {"this_property": ["The learned potential PET-OMat, first guess at the structure, which DFT may not use (9 atoms): 11 s on 4 vCPUs (AMD EPYC).", "The learned potential PET-OMat, screening and relaxations of candidate slabs, 4 runs (at most 96 atoms): from 58 s (1 face) to 7.7 min (12 faces) on 16 vCPUs (AMD EPYC), summing to 12 min.", "r²SCAN single point, 22 runs (spin-polarised): from 6 s (18 atoms, 48 k-points) to 4.4 min (18 atoms, 714 k-points) on 16 vCPUs, summing to 28 min.", "r²SCAN single point, 5 runs (spin-polarised): from 17 s (9 atoms, 70 k-points) to 33 s (18 atoms, 60 k-points) on 4 vCPUs (Intel Xeon), summing to 2.0 min.", "r²SCAN single point (90 atoms, 42 k-points, spin-polarised, cell with vacuum): 20 min on 32 vCPUs (Intel Xeon).", "r²SCAN relaxation in a fixed cell, 10 runs (spin-polarised, cell with vacuum): from 21 s (36 atoms, 9 k-points, 4 steps) to 3.2 min (54 atoms, 16 k-points, 4 steps) on 16 vCPUs, summing to 17 min.", "r²SCAN single point with band energies, 5 runs (spin-polarised, cell with vacuum): from 2.1 min (54 atoms, 25 k-points, bands at 38 k-points) to 8.2 min (90 atoms, 10 k-points, bands at 15 k-points) on 16 vCPUs, summing to 24 min.", "r²SCAN single point with band energies (9 atoms, 75 k-points, bands at 1 k-point, spin-polarised): 10 s on 4 vCPUs (Intel Xeon).", "HSE06 single point with band energies (9 atoms, 75 k-points, bands at 5 k-points, spin-polarised): 59 s on 16 vCPUs (Intel Xeon).", "HSE06 single point, 5 runs (spin-polarised, cell with vacuum): from 2.3 min (54 atoms, 3 k-points) to 5.5 min (36 atoms, 9 k-points) on 16 vCPUs, summing to 19 min.", "Together these used 38 vCPU-hours.", "These runs were for 6 cuts of its faces together."]}}